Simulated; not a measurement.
{"title": "A matched pair for the selective deposition of Ru: Ru(EtCp)₂, with OctSH as the inhibitor, on Cu(111) and on SiOCH", "precursor": "Ru(EtCp)₂ [bis(ethylcyclopentadienyl)ruthenium]", "inhibitor": "OctSH [1-octanethiol]", "co-reactant": "H₂ [hydrogen]", "series": ["Selective deposition: Ru(EtCp)₂ [bis(ethylcyclopentadienyl)ruthenium], after each inhibitor, on two surfaces. The first is bare Cu(111), and the second is methylated amorphous SiO₂ (a model of SiOCH), with 2.8 Si–CH₃ and 1.4 OH per nm²"], "method": "Plane-wave PAW DFT, on periodic slabs. Learned potentials quenched any glass and proposed the poses and paths, and r²SCAN+rVV10 refined the lowest, so it gives the structures, bond lengths and charges. The other functionals' energies are single points on those structures, with hybrids only where the slab has a gap. A lower pose or path may exist, and only a few sorts of first reaction were searched. On a layer those were up to three sorts at what is left of the surface, and one attack on the inhibitor.", "known_errors": "Such calculations failed our test of whether they predict a measured selectivity. A kinetic rule, which we fixed beforehand, turned their energies into a call of growth on one surface, on the other, or with no selectivity. It was right for 22 of 50 published cases (44%), where always saying “no selectivity” is right for 25. Of the 25 selective cases it got 6 and had 3 backwards, and it called 9 of the other 25 selective. Where all the functionals agreed it was right for 19 of 38. On 24 further cases it got 11, as does that same guess. This tests the slabs, the energies and that rule together, and says nothing of any one energy's accuracy. The simpler comparisons of rates that are given here weren't tested themselves, and neither they nor the methods' agreement should be read as a forecast of whether or where a film grows. Each surface is one small, ideal patch, which is taken to stay as it is. A rate is that of the most reactive site that was found, however scarce, so a face with few such sites can seem as reactive as one with many. Steps, grain boundaries, dirt, later reactions, the precursor's decomposition in the gas and the growth of nuclei are left out, so a ratio of first steps' rates isn't a film's selectivity. This method's transition states missed our check against measurements: r²SCAN+rVV10 put 18 of 19, mostly of small molecules on silicon and metals, lower against the gas than experiments do, and was off by 0.38 eV on average (76% of their mean size, or 3.7 decades in a rate at 250 °C), and rev-vdW-DF2 by 0.30 eV (59%). A second check judged r²SCAN+rVV10's mean errors by pass marks that we fixed beforehand. Its measurements are mostly of small molecules, and its desorptions mostly of weakly bound ones, near 200 K. The 55 free-energy barriers to desorption from metals were 22% off, mostly too high, which passes, but is no better than guessing one value for all (rev-vdW-DF2 was 30% off, mostly too low, and misses). Without Au and Ag r²SCAN+rVV10's error is 32%, which would miss. The 31 on bare oxides and graphite were 18% off, which passes (rev-vdW-DF2 was 29% off, and misses). The 20 prefactors of desorption were 1.5 decades off, mostly too high, which only just passes, but is no better than guessing one value for all. The 16 free-energy barriers to a first reaction on metals were 26% off, mostly too low, which misses (rev-vdW-DF2 was 26% off, mostly too low, and misses). The 14 free-energy barriers to a layer's decomposition on metals were 51% off, mostly too high, which misses, and is no better than guessing one value for all (rev-vdW-DF2 was 50% off, and misses). The worst was four times too high, in a perfect layer that left its fragments no free site, and 3 more layers gave no value. The 10 chances that a precursor reacts at a collision were 4.2 decades off, too high in 8, which misses, and is no better than guessing one value for all (rev-vdW-DF2 was 4.0 decades off, too high in 8, and misses). About half of those references are our estimates from the dose that saturates a face, whereas the calculation is for its best site. The 12 chances that H₂ or CH₄ reacts at a collision with a metal were 1.6 decades off, too high in 12, which passes (rev-vdW-DF2 was 1.0 decades off, too high in 10, and passes). The 43 full layers' densities were 27% off, which misses. On metals the outcome was right for 42 of 43 molecules that react on heating, and 18 of 27 that leave whole, which misses. Another 5 of its slowest cases hadn't ended. No rate was checked for a precursor of Mo, Ru or Hf, on a native oxide, or for any precursor on a layer. The SiOCH slab may not be in its lowest form. ", "definitions": "Energies are electronic ones, in eV, with no zero-point term. A binding energy, a top and a reaction energy count from the surface and the molecule apart, and are negative where they lie lower. A reaction's top is its highest saddle, or what stands in for one, and its products may lie higher still. Its barrier is that top above the whole molecule's bound state, as it's given. No barrier was searched between that state and the gas or a path's start, so the desorption barrier is taken as the binding's size. A reaction's values are those of the site where its path was followed, and its product may lie lower at another. A table of the fastest reaction's rates takes each method's own fastest at each temperature. But on a layer each reaction's way in from the gas was followed too, and gives the top where it's the harder step. A layer's loss counts from the intact layer, with any co-reactant apart. It's that of one of the better-held molecules, so a weaker one may go sooner, and the last ones later. A method that has no value for it is given r²SCAN+rVV10's in the fates. Those and the uptakes are a freshly dosed layer's, before any co-reactant. A star marks what is bound to the surface, and ·H a molecule or ligand that has taken up a hydrogen.", "rates": {"about": "Rates are by transition-state theory, from each named method's energies on r²SCAN+rVV10's structures, with a value for each temperature. The spread is the range of the methods' logarithms. rev-vdW-DF2 and optB88-vdW are close kin, so their agreement shows little. Gases are ideal, with their translation, rigid rotation, symmetry number and spin. Calculated vibrations are r²SCAN+rVV10's harmonic ones, of the whole molecule and of the surface's light atoms that it engages. A small imaginary one counts as real, and any under 50 cm⁻¹ is raised to that. Estimated vibrations come from a rule of ours, which turns a gas's rigid motions into soft vibrations and is fitted to calculated ones, so their prefactors are only typical ones. On 919 calculated states, most of them outside that fit, it misses the free energy's thermal part by 12% on average (about 13-fold in a rate at 280 °C), and by far more with bulky ligands, so it's shifted to match a like calculated state where there is one. For a bulky precursor that is bonded or reacting on an insulator's layer, that shift instead comes from fits of ours to how tightly its structure is held, made on about 4,000 calculated states. With each face left out in turn, they miss those states' thermal part by 5% on average (about threefold in a rate at 250 °C). They're less sure in the most crowded states, and at a top that is no saddle. On a conductor's layer the same fits are used, and are less sure, since they were made on insulators. They're corrected there by half of their mean miss on the clean face, for that precursor or else for others. Every site is taken to cover 0.2 nm², to match the calculated one, to ignore its neighbours and to trap each molecule that strikes it while it's empty. Desorption follows from that by detailed balance. “At once” marks a constant over kT/h, about 10¹³ s⁻¹, where this theory fails and no spread is given. A reaction's rate is how fast an unreacted site is converted for good, if that were its only reaction. A product can fall back until its by-product leaves, or until a further step uses it up, which is assumed to take a second. Only the time that a site spends unreacted is counted, so a rate can exceed that step's. A layer's group that leaves as a molecule counts as lost only once it's in the gas. An H atom that splits off an arriving molecule on a metal is assumed not to return. The rate includes the wait for a molecule, so it can't exceed the collisions, and methods that all reach that limit may still differ on the barrier. Tunnelling, other conformers and a weakly bound molecule's free gliding are left out, so the spread isn't the whole error. These are single steps on an ideal face, and not rates of growth.", "celsius": [150, 250, 350], "pressures_Pa": {"precursor": 10, "inhibitor": 100, "co-reactant": 100}}, "surfaces": {"Cu(111)": {"is": "bare Cu(111)", "work_function_eV": {"r²SCAN+rVV10": 4.93}}, "SiOCH": {"is": "methylated amorphous SiO₂ (a model of SiOCH), with 2.8 Si–CH₃ and 1.4 OH per nm²", "note": "This is one patch of 1.5 nm² of one glass, whose sites differ from each other and from other patches'. It has strained small rings, and hollows about 5 Å deep. Its methyls are all on top, where a real low-k film also has them inside, and often pores.", "slab's_band_edges_from_the_vacuum_eV": {"r²SCAN+rVV10": {"highest_filled": -7.73, "lowest_empty": -1.43}, "HSE06-D3(BJ)": {"highest_filled": -8.57, "lowest_empty": -1.24}}}}, "precursor_on_the_clean_surfaces": {"Cu(111)": {"cell": "0.88 nm², 64 atoms before the gas, 4×4 k-points and 510 eV", "whole_molecule": {"held_by": "no bond or hydrogen bond, going by distances", "shortest_distances_Å": {"its H to the face's Cu": 2.29}, "bader_charge_of_the_bound_molecule_e": -0.06, "binding_energy_eV": {"r²SCAN+rVV10": -1.11, "rev-vdW-DF2": -0.88, "optB88-vdW": -1.16, "spread": "0.28 eV (25%)"}, "vibrations": "calculated", "desorption": {"log10_prefactor_per_second_at_250_C": 16.8, "log10_rate_constant_per_second": {"r²SCAN+rVV10": [4.1, 6.6, 8.2], "rev-vdW-DF2": [6.8, 8.8, 10.0], "optB88-vdW": [3.6, 6.1, 7.8], "spread": [3.2, 2.7, 2.2]}}}, "fastest_reaction_by_r²SCAN+rVV10_at_250_C": {"equation": "Ru(EtCp)₂ → C₁₄H₁₇Ru* + H*, by C–H scission", "doubts": ["Some of these results are doubtful; see the notes after them."], "sort": "scission of one of its C–H bonds", "lengths_at_its_top_Å": {"C–H, parting": 1.61}, "bader_charge_of_the_gas's_atoms_at_its_end_e": -0.65, "reaction_energy_eV": {"r²SCAN+rVV10": -1.02, "rev-vdW-DF2": -0.47, "optB88-vdW": -0.62, "spread": "0.55 eV (54%)"}, "vibrations": "calculated and estimated", "log10_prefactor_per_second_at_250_C": 12.4, "notes_on_the_results": {"doubts": ["By r²SCAN+rVV10 at 250 °C its H could return within a second, so its rate holds only if that H is carried off.", "On its path the molecule comes near its periodic image, so the values include that contact."]}}, "other_reactions": [{"equation": "Ru(EtCp)₂ → Ru(EtCp)* + EtCp*", "doubts": ["Its top is the highest structure on the lowest way through all that DFT's search calculated, and may be no true saddle.", "Some of these results are doubtful; see the notes after them."], "r²SCAN+rVV10": {"reaction_energy_eV": -0.8}, "notes_on_the_results": {"doubts": ["At 250 °C its product mostly falls back.", "On its path the molecule comes near its periodic image, so the values include that contact."]}}]}, "SiOCH": {"cell": "1.45 nm², 109 atoms before the gas, 1×1 k-points and 540 eV", "whole_molecule": {"held_by": "no bond or hydrogen bond, going by distances", "shortest_distances_Å": {"its C to the face's H": 2.1}, "bader_charge_of_the_bound_molecule_e": 0.03, "binding_energy_eV": {"r²SCAN+rVV10": -0.84, "rev-vdW-DF2": -0.77, "optB88-vdW": -1.1, "HSE06-D3(BJ)": -0.97, "ωB97M-V": -0.9, "spread": "0.33 eV (39%)"}, "vibrations": "calculated", "desorption": {"log10_prefactor_per_second_at_250_C": 17.3, "log10_rate_constant_per_second": {"r²SCAN+rVV10": [8.6, 10.3, 11.4], "rev-vdW-DF2": [9.3, 10.9, 11.9], "optB88-vdW": [5.5, 7.8, 9.3], "HSE06-D3(BJ)": [7.0, 9.0, 10.3], "ωB97M-V": [7.8, 9.6, 10.8], "spread": [3.8, 3.1, 2.6]}}}, "fastest_reaction_by_r²SCAN+rVV10_at_250_C": {"equation": "O–H* + Ru(EtCp)₂ → O–Ru(EtCp)* + EtCpH", "doubts": ["Some of these results are doubtful; see the notes after them."], "sort": "exchange of its EtCp with the face's O–H", "lengths_at_its_top_Å": {"O–H, parting": 1.24, "H–C, forming": 1.35, "Ru–O, forming": 2.17}, "reaction_energy_with_the_by_product_in_the_gas_eV": {"r²SCAN+rVV10": 1.98, "rev-vdW-DF2": 1.89, "optB88-vdW": 1.57, "HSE06-D3(BJ)": 1.96, "ωB97M-V": 2.02, "spread": "0.45 eV (23%)"}, "desorption_barrier_of_the_by_product_eV": {"r²SCAN+rVV10": 1.73, "rev-vdW-DF2": 1.62, "optB88-vdW": 1.71, "HSE06-D3(BJ)": 1.57, "ωB97M-V": 1.57, "spread": "0.16 eV (9%)"}, "vibrations": "calculated", "log10_prefactor_per_second_at_250_C": 12.2, "notes_on_the_results": {"doubts": ["A stretch of its way has no located saddle, and a higher one may lie there."]}}}}, "inhibitor_on_the_clean_surfaces": {"Cu(111)": {"cell": "1.48 nm², 108 atoms before the gas, 3×3 k-points and 510 eV", "whole_molecule": {"held_by": "1 bond between its S and the face's Cu", "shortest_distances_Å": {"its S to the face's Cu": 2.34}, "bader_charge_of_the_bound_molecule_e": 0.02, "binding_energy_eV": {"r²SCAN+rVV10": -1.64, "rev-vdW-DF2": -1.28, "optB88-vdW": -1.46, "spread": "0.36 eV (22%)"}, "vibrations": "calculated", "desorption": {"log10_prefactor_per_second_at_250_C": 19.1, "log10_rate_constant_per_second": {"r²SCAN+rVV10": [-0.1, 3.6, 6.1], "rev-vdW-DF2": [4.2, 7.0, 9.0], "optB88-vdW": [2.0, 5.3, 7.5], "spread": [4.3, 3.4, 2.9]}}}, "fastest_reaction_by_r²SCAN+rVV10_at_250_C": {"equation": "OctSH → C₈H₁₇S* + H*, by S–H scission", "doubts": ["Some of these results are doubtful; see the notes after them."], "sort": "scission of its S–H bond", "lengths_at_its_top_Å": {"S–H, parting": 1.71}, "bader_charge_of_the_gas's_atoms_at_its_end_e": -0.72, "reaction_energy_eV": {"r²SCAN+rVV10": -2.4, "rev-vdW-DF2": -1.78, "optB88-vdW": -1.88, "spread": "0.62 eV (26%)"}, "vibrations": "calculated", "log10_prefactor_per_second_at_250_C": 13.4, "notes_on_the_results": {"doubts": ["Its reaction energy is that of a lower form of the product, to which no way was calculated."]}}, "other_reactions": [{"equation": "OctSH → SH* + C₈H₁₇*", "r²SCAN+rVV10": {"reaction_energy_eV": -1.76}, "notes_on_the_results": {"doubts": ["At 250 °C its product mostly falls back."]}}]}, "SiOCH": {"cell": "2.90 nm², 218 atoms before the gas, 1×1 k-points and 540 eV", "whole_molecule": {"held_by": "1 hydrogen bond between its S and the face's H", "shortest_distances_Å": {"its S to the face's H": 2.23}, "bader_charge_of_the_bound_molecule_e": 0.05, "binding_energy_eV": {"r²SCAN+rVV10": -0.89, "rev-vdW-DF2": -0.84, "optB88-vdW": -1.14, "HSE06-D3(BJ)": -1.01, "ωB97M-V": -0.92, "spread": "0.30 eV (34%)"}, "vibrations": "calculated", "desorption": {"log10_prefactor_per_second_at_250_C": 18.7, "log10_rate_constant_per_second": {"r²SCAN+rVV10": [9.5, 11.3, 12.5], "rev-vdW-DF2": [10.1, 11.7, 12.8], "optB88-vdW": [6.5, 8.8, 10.4], "HSE06-D3(BJ)": [8.0, 10.1, 11.5], "ωB97M-V": [9.1, 11.0, 12.2], "spread": [3.6, 2.9, 2.4]}}}, "fastest_reaction_by_r²SCAN+rVV10_at_250_C": {"equation": "OH* + OctSH → C₈H₁₇S* + H₂O", "sort": "condensation of its S–H with the face's O–H group", "lengths_at_its_top_Å": {"S–H, parting": 1.75, "Si–O, parting": 1.8, "H–O, forming": 1.13, "Si–S, forming": 2.4}, "reaction_energy_with_the_by_product_in_the_gas_eV": {"r²SCAN+rVV10": 0.14, "rev-vdW-DF2": 0.12, "optB88-vdW": -0.17, "HSE06-D3(BJ)": -0.08, "ωB97M-V": 0.02, "spread": "0.31 eV (221%)"}, "desorption_barrier_of_the_by_product_eV": {"r²SCAN+rVV10": 0.22, "rev-vdW-DF2": 0.13, "optB88-vdW": 0.17, "HSE06-D3(BJ)": 0.13, "ωB97M-V": 0.15, "spread": "0.09 eV (41%)"}, "vibrations": "calculated", "log10_prefactor_per_second_at_250_C": 11.2}, "other_reactions": [{"equation": "OctSH → C₈H₁₇S* + H*, by S–H scission, opening one of the face's Si–O bonds", "r²SCAN+rVV10": {"reaction_energy_eV": -0.59}, "notes_on_the_results": {"doubts": ["At 250 °C its product mostly falls back."]}}]}}, "inhibitor_layers": {"Cu(111)": {"form": "a layer of C₈H₁₇S from OctSH, held by S–Cu bonds (OctSH → C₈H₁₇S* + ½ H₂)", "molecules_in_the_cell": 9, "molecules_per_nm2": 6.1, "height_Å": 13.0, "bonds_to_the_face": {"S–Cu": {"for_each_molecule": 3.0, "mean_Å": 2.31}}, "share_of_the_face_hidden_from_above": 0.98, "widest_opening_from_above_Å": 0.4, "widest_opening_with_one_missing_Å": 2.4, "energy_of_adding_the_first_eV": {"r²SCAN+rVV10": -2.06, "rev-vdW-DF2": -1.6, "optB88-vdW": -1.74, "spread": "0.46 eV (22%)"}, "loss_by_heat": {"equation": "C₈H₁₇S* → C₈H₁₇* + S*", "doubts": ["Some of these results are doubtful; see the notes after them."], "reaction_energy_eV": {"r²SCAN+rVV10": 1.44, "rev-vdW-DF2": 1.32, "optB88-vdW": 1.26, "spread": "0.18 eV (12%)"}, "vibrations": "calculated and estimated", "log10_rate_of_crossing_its_top_per_molecule_per_second": {"r²SCAN+rVV10": [-5.2, -1.7, 0.6], "rev-vdW-DF2": [-3.6, -0.5, 1.7], "optB88-vdW": [-3.3, -0.2, 1.9], "spread": [1.9, 1.5, 1.3]}, "notes_on_the_results": {"doubts": ["By r²SCAN+rVV10 at 250 °C its product mostly falls back, so its rate of crossing is an upper limit on its decomposing by this path.", "In C₈H₁₇S* → C₈H₁₇* + S* nothing was followed to the gas. Its products lie where the path ended, which may be far above their lowest places. So the molecule may decompose nearly as fast as it crosses that top."]}}, "loss_by_H₂": {"equation": "C₈H₁₇S* + H₂ → OctSH + H*", "note": "In r²SCAN+rVV10 its top is crossed far faster than this, and the rate is set by the escape of what leaves.", "reaction_energy_with_the_by_product_adsorbed_eV": {"r²SCAN+rVV10": 0.74, "rev-vdW-DF2": 0.75, "optB88-vdW": 0.77, "spread": "0.03 eV (4%)"}, "reaction_energy_with_the_by_product_in_the_gas_eV": {"r²SCAN+rVV10": 2.4, "rev-vdW-DF2": 2.11, "optB88-vdW": 2.6, "spread": "0.49 eV (20%)"}, "the_same_with_the_product_settled_to_a_lower_form_which_the_rates_do_not_use_eV": {"r²SCAN+rVV10": 2.12, "rev-vdW-DF2": 1.88, "optB88-vdW": 2.39, "spread": "0.51 eV (24%)"}, "vibrations": "calculated", "notes_on_the_results": {"doubts": ["This is of H₂'s binding. No bound state of the whole molecule was found."]}}}, "SiOCH": {"no_layer": "No layer was built, since by r²SCAN+rVV10 the whole molecule leaves within a second even at 100 °C, and no reaction that was found would leave a lasting product within an hour at 1 kPa and up to 400 °C."}}, "precursor_on_a_full_layer": {"Cu(111)": {"note": "These take the layer as given, though r²SCAN+rVV10 doesn't show it to stay at 350 °C.", "cell": "1.48 nm², with 342 atoms in the slab and its layer, 2×2 k-points and a cutoff of 510 eV", "whole_molecule": {"held_by": "no bond or hydrogen bond, going by distances", "shortest_distances_Å": {"its H to an inhibitor's H": 2.24}, "height_of_its_Ru_above_the_undisturbed_layer's_highest_heavy_atom_Å": 4.0, "bader_charge_of_the_bound_molecule_e": 0.0, "binding_energy_eV": {"r²SCAN+rVV10": -0.45, "rev-vdW-DF2": -0.43, "optB88-vdW": -0.66, "spread": "0.23 eV (51%)"}, "vibrations": "estimated", "desorption": {"log10_rate_constant_per_second": {"r²SCAN+rVV10": ["at once", "at once", "at once"], "rev-vdW-DF2": ["at once", "at once", "at once"], "optB88-vdW": [11.7, 13.0, "at once"]}}}}}, "precursor_on_a_layer_with_one_molecule_missing": {"Cu(111)": {"note": "These take the layer as given, though r²SCAN+rVV10 doesn't show it to stay at 350 °C.", "cell": "1.48 nm², with 316 atoms in the slab and its layer, 2×2 k-points and a cutoff of 510 eV", "whole_molecule": {"held_by": "no bond or hydrogen bond, going by distances", "shortest_distances_Å": {"its C to an inhibitor's H": 2.61}, "height_of_its_Ru_above_the_undisturbed_layer's_highest_heavy_atom_Å": 2.3, "bader_charge_of_the_bound_molecule_e": 0.01, "binding_energy_eV": {"r²SCAN+rVV10": -0.64, "rev-vdW-DF2": -0.58, "optB88-vdW": -0.88, "spread": "0.30 eV (47%)"}, "vibrations": "estimated", "desorption": {"log10_rate_constant_per_second": {"r²SCAN+rVV10": [11.9, "at once", "at once"], "rev-vdW-DF2": [12.7, "at once", "at once"], "optB88-vdW": [9.1, 10.9, 12.0], "spread": [3.6, null, null]}}}}}, "comparison": {"about": "These are calculated steps on ideal slabs, and no forecast of whether or where a film grows, even where the methods agree. A rule that we built on such steps called 22 of 50 published cases of selective deposition rightly (44%), where always saying “no selectivity” gets 25. What follows comes from the same states as the rates above. The precursor's uptake is how often an empty site gains it for at least a second. Where the bound molecule stays that long, every collision is assumed to count, less any that a calculated saddle before that state turns back. Otherwise it's the collisions times the chance of its likeliest reaction that leaves its central atom there. It has a range where a product can fall back or carry that atom off, or where the whole molecule, if it ignored its neighbours, would fill most sites but leaves within a second, as the further step that uses that state up takes a second or no time. Where r²SCAN+rVV10 has a by-product leave within that second, its calculated exit is the further step, and gives no range. By our own criterion the inhibitor stays where a lone molecule takes the layer's form within 100 s at 100 Pa, and then can't return to the gas within a second. A form that loses an H to a metal, or an acidic one to a bare metallic nitride's N or a metal's adsorbed O (whose hop to the metal is assumed), stays instead unless it's over 0.2 eV uphill in free energy, with that H adsorbed or gone as H₂ at 0.1 Pa, and always where we lack the H's energy. The layer is then taken to be complete, unless heat removes one of its molecules, or takes one over the top of a scission on a metal (other than a β hydrogen's), within a second, which may only thin it, and the precursor then has no rate. Nor has it where a form that wouldn't last crosses such a top, or loses one of two fragments other than H, sooner than it returns to the gas. Otherwise, where no form stays the surface is taken to be clean, though a few molecules may still break there, and where only another form does, whose layer wasn't calculated, the precursor has no rate. A layer is full by our own cut-off on what a further molecule gains, and a missing molecule's site is as it was before the inhibitor came. Further bonds, cross-links and reactions of a molecule's leftover ligands are left out, and only a few sorts of loss were searched. A form that has given off a by-product is assumed not to return, though on a hydroxylated oxide it might, by taking a neighbouring OH's proton.", "the_inhibitor's_fate": {"Cu(111)": {"r²SCAN+rVV10": ["stays", "stays", "may decompose"], "rev-vdW-DF2": ["stays", "stays unless it decomposes", "may decompose"], "optB88-vdW": ["stays", "stays", "may decompose"]}, "SiOCH": {"r²SCAN+rVV10": ["reacts too slowly to stay", "reacts too slowly to stay", "reacts too slowly to stay"], "rev-vdW-DF2": ["reacts too slowly to stay", "reacts too slowly to stay", "reacts too slowly to stay"], "optB88-vdW": ["reacts too slowly to stay", "reacts too slowly to stay", "reacts too slowly to stay"], "HSE06-D3(BJ)": ["reacts too slowly to stay", "reacts too slowly to stay", "reacts too slowly to stay"], "ωB97M-V": ["reacts too slowly to stay", "reacts too slowly to stay", "reacts too slowly to stay"]}}, "log10_of_the_precursor's_uptake_on_Cu(111)_over_that_on_SiOCH": {"without the inhibitor": {"r²SCAN+rVV10": ["16.4 to 22.8", 15.8, 12.6], "rev-vdW-DF2": ["12.1 to 15.0", 11.2, 8.9], "optB88-vdW": ["9.4 to 18.1", 9.8, 7.6], "spread": [7.8, 6.0, 5.0]}}, "at_250_C": {"the inhibitor": "By r²SCAN+rVV10, on Cu(111) the inhibitor stays, and on SiOCH it reacts too slowly to stay. On Cu(111) heat breaks up a better-held molecule of the layer in very roughly 10^2 s (C₈H₁₇S* → C₈H₁₇* + S*, +1.4 eV), though its fragments lie so high, where its path ended, that they would nearly always rejoin. What that leaves can differ from the calculated gap.", "without the inhibitor": "By r²SCAN+rVV10, on Cu(111) the precursor is taken up by reacting (Ru(EtCp)₂ → C₁₄H₁₇Ru* + H*, by C–H scission), at about 10^1 s⁻¹. On Cu(111) that holds only if the H that it loses doesn't return. On SiOCH the precursor is taken up by reacting (O–H* + Ru(EtCp)₂ → O–Ru(EtCp)* + EtCpH), at under 10^-10 s⁻¹. On SiOCH part of that reaction's way has no calculated top, so the rate may be too high. Its calculated uptake is at least tenfold faster on Cu(111) by all 3 methods."}}, "run_times": {"about": "Measured hours of all the calculations that this pair draws on, most of which other records share. A card is a GPU.", "programs": ["dft", "dft", "PET-MAD-S 1.6.0", "dft-python", "simple-dftd3 1.7"], "r²SCAN+rVV10": {"core_hours": 3927.38, "card_hours": 0.04}, "rev-vdW-DF2": {"core_hours": 445.37}, "optB88-vdW": {"core_hours": 366.28}, "HSE06-D3(BJ)": {"core_hours": 52.42, "card_hours": 0.03}, "ωB97M-V": {"core_hours": 172.19, "card_hours": 0.08}, "searches, and other runs": {"core_hours": 1161.05, "card_hours": 0.25}}}